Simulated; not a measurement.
{"formula": "Ba5In4Te4S7", "space_group": "Imm2", "property": "relaxed structure and ground state", "method": {"name": "vdW-DF3-opt2", "program": "VASP 6.6.1", "in_general": "The crystal is relaxed with density functional theory in VASP, a plane-wave PAW code, using vdW-DF3-opt2, a nonlocal van der Waals functional, with spin. DFT starts from a learned potential's guess (PET-MAD or PET-OMat) where that lies near the starting structure, and from the starting structure too where the guess goes far. A few collinear magnetic orders are tried wherever a moment survives, and the relaxation keeps the starting symmetry unless such an order lowers it. All this is at 0 K, for perfectly ordered crystals, without zero-point energy, spin–orbit coupling or a Hubbard U. VASP gives the energies, forces and stresses, and our own optimiser moves the atoms and the cell, with the stress corrected for the finite cutoff.", "caveats": ["Spin–orbit coupling, which is left out, may narrow this gap. In our tests on 257 tellurides, pooled over methods from PBE and r²SCAN to hybrids and G₀W₀, it took 0.2 eV off the gap in the median, and up to 0.6."]}, "values": {"volume_Å3_per_atom": 31.31, "density_g_per_cm3": 4.99, "formation_energy_eV_per_atom": -1.369, "band_gap_eV": 1.16, "least_direct_gap_eV": 1.16, "magnetic_order": "none"}, "structure": {"cell": {"a": 4.384, "b": 38.954, "c": 7.334}, "sites": [["Ba", "2a", 0, 0, 0], ["Ba", "4d", 0, 0.1135, 0.151], ["Ba", "4d", 0, 0.1844, 0.6503], ["In", "4d", 0, 0.3018, 0.6286], ["In", "4d", 0, 0.4455, 0.0077], ["Te", "4d", 0, 0.0902, 0.6545], ["Te", "4d", 0, 0.2416, 0.0525], ["S", "2b", 0, 0.5, 0.1851], ["S", "4d", 0, 0.3422, 0.8841], ["S", "4d", 0, 0.3482, 0.396], ["S", "4d", 0, 0.4474, 0.6695]], "relaxed_in": "vdW-DF3-opt2", "starting_structure": "a measured one from the Crystallography Open Database", "before_relaxation": {"space_group": "Imm2", "cell": {"a": 4.376, "b": 39.11, "c": 7.345}, "sites": [["Ba", "2a", 0, 0, 0], ["Ba", "4d", 0, 0.1141, 0.1521], ["Ba", "4d", 0, 0.1851, 0.652], ["In", "4d", 0, 0.3017, 0.6329], ["In", "4d", 0, 0.4457, 0.0138], ["Te", "4d", 0, 0.0891, 0.6554], ["Te", "4d", 0, 0.2405, 0.0737], ["S", "2b", 0, 0.5, 0.1836], ["S", "4d", 0, 0.3414, 0.8857], ["S", "4d", 0, 0.3464, 0.3995], ["S", "4d", 0, 0.4477, 0.6741]]}}, "measured": ["Measured at an unlisted temperature: a = 4.376 Å, b = 39.110 Å and c = 7.345 Å (Tan et al., Dalton Transactions, 2015; COD 7034476). The relaxed volume is 0.4% smaller. In the measured cell, the relaxed fractional coordinates put every atom within 0.14 Å of its measured place."], "notes_on_the_results": {"notes": ["Relaxed Ba₅In₄Te₄S₇: space group Imm2, 20 atoms in the primitive cell, 31.31 Å³ per atom, 4.99 g/cm³", "Neighbours: Ba1 has 6 S (2 at 3.18 and 4 at 3.25 Å) and 2 Te at 4.33 Å. Ba2 has 6 S (2 at 3.23, 2 at 3.25 and 2 at 3.27 Å) and 2 Te at 3.75 and 3.80 Å. Ba3 has 4 S at 3.11 Å and 4 Te (1 at 3.67, 2 at 3.69 and 1 at 3.70 Å). In1 has 2 S at 2.45 and 2.48 Å (93° apart) and 2 Te at 2.82 Å [InS₂Te₂, with angles of 93, 102, 107 and 122°]. In2 has 2 S at 2.48 and 2.49 Å (120° apart) and 2 Te at 2.81 Å [InS₂Te₂ tetrahedron, angles 103 to 120°]. Te1 has 2 In at 2.81 Å (103° apart) and 4 Ba (3 at 3.67 to 3.80 and 1 at 4.33 Å). Te2 has 2 In at 2.82 Å (102° apart) and 3 Ba (2 at 3.69 and 1 at 3.70 Å). S1 has 2 In at 2.49 Å (117° apart) and 2 Ba at 3.18 Å. S2, S3 and S4 have 1 In at 2.45 to 2.48 Å and 4 Ba at 3.11 to 3.27 Å. The shortest Ba–In distance is 3.97 Å.", "Formation energy: −1.369 eV per atom, from bcc Ba (space group Im-3m), tetragonal In (space group I4/mmm), trigonal Te (space group P3_121) and orthorhombic S₈ (space group Fddd).", "Magnetism: no moments survive from a start with parallel spins.", "Band gap (vdW-DF3-opt2): 1.16 eV, direct, at Γ. The valence bands are as high at the zone-boundary point k = (0, 1, 0), to within 0.01 eV. Spin–orbit coupling, which is left out, may narrow this gap. In our tests on 257 tellurides, pooled over methods from PBE and r²SCAN to hybrids and G₀W₀, it took 0.2 eV off the gap in the median, and up to 0.6. Here k is in the reciprocal axes of the conventional cell."]}, "run_times": {"this_calculation": ["VASP, vdW-DF3-opt2 single point, 2 runs (20 atoms): 1.9 min (15 k-points, spin-polarised, light settings) and 2.0 min (48 k-points) on 32 vCPUs (AMD EPYC).", "The learned potential PET-OMat, finite-difference Hessian to precondition DFT's relaxation (20 atoms): 9 s on 4 vCPUs (AMD EPYC).", "VASP, vdW-DF3-opt2 relaxation (20 atoms, 15 k-points, 4 steps): 7.4 min on 32 vCPUs (AMD EPYC).", "VASP, vdW-DF3-opt2 single point with band energies (20 atoms, 36 k-points, bands at 46 k-points): 6.2 min on 32 vCPUs (AMD EPYC).", "Together these used 9.4 vCPU-hours."]}}